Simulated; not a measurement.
{"formula": "SiO2", "space_group": "Fd-3m", "property": "infrared spectrum", "method": {"name": "r²SCAN, from the harmonic vibrations at Γ and the Born charges", "program": "dft", "known_error": "In our tests of r²SCAN on 200 measured infrared and Raman lines of 41 crystals, half of the frequencies were within 1.6% and nine in ten within 7%, soft ones worst, but no intensity was compared with a measurement."}, "notes": ["The lines are at their harmonic, transverse frequencies, and a negative one is imaginary. Stability away from Γ wasn't calculated. Intensities are areas, averaged over directions and for a mole of the formula as it's written. A relative one has the largest as 100, and is null where symmetry forbids the line. Only the main shares of the kinetic energy are given. A line with no motion named may still stretch bonds.", "The remaining notes are on the crystal's structure and ground state.", "The gap in r²SCAN is typically 20 to 30% too narrow, by our tests."], "caution": "Some of these results are doubtful; see the notes after them.", "structure": {"origin_choice": 2, "cell": {"a": 7.401}, "sites": [["Si", "8a", 0.125, 0.125, 0.125], ["O", "16c", 0, 0, 0]], "relaxed_in": "r²SCAN", "starting_structure": "a calculated one from the Materials Project"}, "values": {"infrared_active_lines": 2, "strongest_line_cm-1": null, "as_calculated_for_the_unstable_structure": {"strongest_line_cm-1": 1137, "its_intensity_km_per_mol": 2108, "total_intensity_km_per_mol": 2729, "highest_polar_longitudinal_frequency_cm-1": 1291, "lines": [{"frequency_cm-1": -88, "symmetry": "T2u", "relative_intensity": null, "raman_active": false, "kinetic_energy": "O 100%"}, {"frequency_cm-1": 364, "symmetry": "Eu", "relative_intensity": null, "raman_active": false, "kinetic_energy": "O 100%"}, {"frequency_cm-1": 433, "symmetry": "T1u", "relative_intensity": 29, "raman_active": false, "kinetic_energy": "O 69%, Si 31%"}, {"frequency_cm-1": 761, "symmetry": "T2g", "relative_intensity": null, "raman_active": true, "kinetic_energy": "Si 100%"}, {"frequency_cm-1": 1137, "symmetry": "T1u", "relative_intensity": 100, "raman_active": false, "kinetic_energy": "O 78%, Si 22%", "motion": "stretches Si–O"}, {"frequency_cm-1": 1215, "symmetry": "A2u", "relative_intensity": null, "raman_active": false, "kinetic_energy": "O 100%", "motion": "stretches Si–O"}]}}, "ground_state": {"method": "r²SCAN", "program": "dft", "energy_above_hull_meV_per_atom": 25, "magnetic_order": "none"}, "notes_on_the_results": {"notes": ["By symmetry, the optical modes are T2g, seen in Raman spectra alone; 2T1u, seen in infrared spectra alone; and A2u + Eu + T2u, seen in neither.", "No line or strength counts as a value, since the structure is unstable.", "The Born charges, as means over directions and each element's atoms, are 3.47 for Si and −1.74 for O. A flat surface's strongest phonon polariton, at which the permittivity is −1, lies at 1240 cm⁻¹.", "An imaginary frequency means that in r²SCAN the crystal would distort along that vibration. Moving the atoms along the vibration at 88i cm⁻¹ would lower the space group to I-42d, R32 or Ima2, or further, depending on how its components are combined.", "The remaining notes are on the crystal's structure and ground state.", "The crystal lies 25 meV per atom above another structure of this formula, a measured one (COD 9005017) in space group P3_221."]}, "run_times": {"this_property": ["r²SCAN DFPT Γ-point phonons, permittivity and Born charges with their ground state (6 atoms, 5×5×5 k-mesh, 5×5×5 k-mesh for the density and further k-points of its own for the field's response): 15 s on 4 vCPUs (AMD EPYC)."]}}